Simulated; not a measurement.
{"formula": "RbTaOBr2Cl2", "space_group": "C2", "property": "Bader charges", "method": {"name": "r²SCAN+rVV10, with Bader's analysis of the density", "program": "our DFT code", "known_error": "In our tests on over 100 crystals, our DFT code's and VASP's mean charges of an element differed by 0.01 e in the median, and by about 0.3 e at most, in perchlorates, where our DFT code's match a calculation with all the electrons."}, "notes": ["A Bader charge is not an oxidation state: in a salt it's usually smaller, and in an alloy it also counts how the atoms share the space.", "Our own script averages the atoms' charges, and gives any maximum of the density on a bond between two like atoms of a non-metal or metalloid to those atoms.", "The values leave out spin–orbit coupling.", "The remaining notes are on the crystal's structure and ground state.", "The gap of a halide in r²SCAN+rVV10 is typically 25 to 35% too narrow, by our tests.", "With spin–orbit coupling a gap in r²SCAN+rVV10 is usually too narrow, so it needn't be nearer the real one than the gap without."], "structure": {"cell": {"a": 12.955, "b": 3.917, "c": 7.636, "beta": 104.92}, "sites": [["Rb", "2a", 0, 0, 0], ["Ta", "2b", 0, 0.4613, 0.5], ["O", "2b", 0, 0.9956, 0.5], ["Br", "4c", 0.1468, 0.5036, 0.3358], ["Cl", "4c", 0.1325, 0.5025, 0.7836]], "relaxed_in": "r²SCAN+rVV10", "starting_structure": "a calculated one from the Open Quantum Materials Database"}, "values": {"mean_charges_e": {"Rb": 0.85, "Ta": 2.68, "O": -1.15, "Br": -0.55, "Cl": -0.64}, "mean_basin_volumes_Å3": {"Rb": 26.0, "Ta": 10.7, "O": 14.8, "Br": 34.9, "Cl": 32.4}}, "ground_state": {"method": "r²SCAN+rVV10", "program": "our DFT code", "energy_above_hull_meV_per_atom": 23, "magnetic_order": "none"}, "run_times": {"this_property": ["Our DFT code, r²SCAN+rVV10 single point with Bader charges (7 atoms, 225 k-points): 38 s on 4 vCPUs (Intel Xeon)."]}}